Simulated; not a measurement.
{"formula": "Hf2N2S", "space_group": "Immm", "property": "elastic stiffness", "method": {"name": "r²SCAN, from the stresses under strains of about 1% with the atoms relaxed, at 0 K", "program": "dft", "known_error": "In our tests of r²SCAN on semiconductors and insulators without moments, the bulk modulus was typically 6% from the measured one (167 crystals), and the shear modulus 4%, mostly too high (57)."}, "notes": ["The constants are the independent ones, in Voigt's notation, with x along a and y in the plane of a and b.", "The first three moduli are a polycrystal's, as Hill's means of Reuss's and Voigt's bounds, and they give the sound speeds and the Debye temperature. The hydrostatic bulk modulus is a single crystal's, in the limit of zero pressure. The minimum conductivity is Cahill's estimate of what vibrations alone would carry in the same solid fully disordered, at high temperature, and isn't the crystal's.", "An elastically stable crystal can still have unstable vibrations.", "The values leave out spin–orbit coupling.", "The remaining notes are on the crystal's structure and ground state.", "A real form can lie above another if it is made at high pressure or temperature. DFT can also misrank two forms, as r²SCAN puts rutile above anatase, and hcp Co above bcc.", "The gap in r²SCAN is typically 20 to 30% too narrow, by our tests."], "caution": "The crystal's structure or ground state is in some doubt; see the notes after the results.", "structure": {"cell": {"a": 3.504, "b": 4.13, "c": 11.454}, "sites": [["Hf", "4i", 0, 0, 0.174], ["N", "4j", 0.5, 0, 0.2786], ["S", "2b", 0, 0.5, 0.5]], "relaxed_in": "r²SCAN", "starting_structure": "a calculated one from the Materials Project"}, "values": {"bulk_modulus_GPa": 144, "shear_modulus_GPa": 71.7, "young_modulus_GPa": 184, "poisson_ratio": 0.29, "elastically_stable": true, "elastic_constants_GPa": {"C11": 295, "C12": 98.3, "C13": 73.0, "C22": 293, "C23": 86.0, "C33": 211, "C44": 27.5, "C55": 70.9, "C66": 130}, "density_g_per_cm3": 8.36, "hydrostatic_bulk_modulus_GPa": 141, "bulk_modulus_bounds_GPa": [141, 146], "shear_modulus_bounds_GPa": [61.7, 81.7], "universal_anisotropy_index": 1.6, "bulk_over_shear_modulus": 2.0, "young_moduli_along_x_y_z_GPa": [252, 240, 178], "linear_compressibilities_along_x_y_z_per_TPa": [1.97, 1.77, 3.34], "longitudinal_sound_speed_km_per_s": 5.35, "transverse_sound_speed_km_per_s": 2.93, "mean_sound_speed_km_per_s": 3.27, "debye_temperature_K": 381, "minimum_lattice_thermal_conductivity_W_per_m_K": 0.96}, "ground_state": {"method": "r²SCAN", "program": "dft", "energy_above_hull_meV_per_atom": 44, "magnetic_order": "none"}, "notes_on_the_results": {"notes": ["The remaining notes are on the crystal's structure and ground state.", "The crystal lies 44 meV per atom above another structure of this formula, one built by analogy with a form of Zr₂N₂S, in space group P6_3/mmc."]}, "run_times": {"this_property": ["r²SCAN relaxation in a fixed cell for the elastic constants, 6 runs (5 atoms, 240 k-points): from 12 s to 29 s (both of those: 4 steps) on 4 vCPUs (Intel Xeon), summing to 1.9 min."]}}